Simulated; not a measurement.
{"formula": "BaZr(AsO4)2", "space_group": "P-3", "property": "band gap", "method": {"name": "HSE06, without phonons or spin–orbit coupling, but for the values that name the coupling", "program": "dft"}, "notes": ["HSE06's band edges were sought on its k-mesh, at points where the ground state's bands lie at or near their edges, and where its own levels pointed to a narrower gap. So a place that symmetry doesn't fix is usually taken from those bands, and is only rough.", "Coordinates of k are in the reciprocal axes of the conventional cell."], "values": {"band_gap_eV": 6.07, "gap_type": "indirect", "valence_top_at": "near k = (0.33, 0.33, 0.08)", "conduction_bottom_at": "M", "least_direct_gap_eV": 6.17, "least_direct_gap_at": "Γ", "band_gap_with_spin_orbit_eV": 6.06}, "structure": {"cell": {"a": 5.313, "c": 7.695}, "sites": [["Ba", "1a", 0, 0, 0], ["Zr", "1b", 0, 0, 0.5], ["As", "2d", "1/3", "2/3", 0.2557], ["O", "2d", "1/3", "2/3", 0.0407], ["O", "6g", 0.0805, 0.3361, 0.3307]], "relaxed_in": "r²SCAN", "starting_structure": "a calculated one from the Alexandria database"}, "ground_state": {"method": "r²SCAN", "program": "dft", "energy_above_hull_meV_per_atom": 14, "band_gap_eV": 4.84, "magnetic_order": "none"}, "notes_on_the_results": {"notes": ["The gap with spin–orbit coupling is HSE06's, less the 0.01 eV that the coupling takes from the gap in r²SCAN on this structure.", "The remaining notes are on the crystal's structure and ground state.", "The crystal lies 14 meV per atom above another structure of this formula, one from the Materials Project in space group C2/m."], "on_the_method": {"known_error": "In our tests on 19 crystals other than halides to which it gave over 6 eV, HSE06 missed the measured gap, mostly an edge of absorption, by 0.65 eV on average, and was usually too narrow."}}, "run_times": {"this_property": ["HSE06 single point with band energies (12 atoms, 24 k-points, bands at 2 k-points): 14 s on 16 vCPUs (AMD EPYC).", "r²SCAN+SOC single point with band energies (12 atoms, 48 k-points, with a search for the band edges over many further k-points): 10 s on 16 vCPUs (AMD EPYC).", "Together these used 6.4 vCPU-minutes.", "Of these, the runs added for a study of the band edges with spin–orbit coupling (methods run: r²SCAN+SOC) used 2.7 vCPU-minutes.", "A calculation may also rest on runs that weren't added for it."]}}